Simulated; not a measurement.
{"formula": "BiInO3", "space_group": "Pna2_1", "property": "point defect", "of": {"defect": "Sn on Bi's site"}, "method": {"name": "r²SCAN supercell at one k-point, searched from several starting structures in PBEsol, relaxed in VASP, given its energies by single points in our DFT code, corrected for its size, and set against HSE06's band edges", "program": "VASP 6.6.1 for the supercells' structures, with our DFT code for their energies, our DFT code for the band edges and the permittivity, and pydefect 0.10.1 for the correction", "known_error": "Twenty donors' levels were 0.15 eV from measured ones on average, but the seven deeper than 0.1 eV were 0.4 off and the worst 1.4; formation energies were 0.5 eV off for Schottky and Frenkel pairs, nearly all in halides, and a like calculation of neutral oxygen vacancies was 0.8 eV off. All those tests but the oxygen vacancies' had VASP's energies for the supercells, and not our DFT code's. The cells weren't relaxed again in our DFT code, which would usually change the energies only slightly. A capture's relaxation and emission peak are more sensitive to that."}, "notes": ["Charges from +1 to −1 were calculated, in a supercell of 80 atoms whose images lie 11.2 Å apart. There, at one mean-value k-point, away from Γ, VASP relaxed seven defect structures with PBEsol, and then, with r²SCAN, the best at each charge that the defect held. A relaxation stops, often at its first step in the second functional, once it is predicted to gain under 4 meV more in the first or 8 meV in the second, and that gain is counted. One that runs out of steps may have up to 50 meV left. The size correction (after Kumagai and Oba) uses a static permittivity of 18 to 79 by axis.", "Only the nearest neighbours are listed, so longer bonds may be left out. In such a compound of Bi, HSE06's gap may be too wide as well as too narrow, and the levels' depths err with it. The edges' error also passes into the formation energies of charged states, and of those with a shallow or localised carrier.", "The remaining notes are on the crystal's structure and ground state.", "With spin–orbit coupling a gap in r²SCAN is usually too narrow, so it needn't be nearer the real one than the gap without."], "structure": {"cell": {"a": 5.965, "b": 5.624, "c": 8.436}, "sites": [["Bi", "4a", 0.062, 0.0049, 0], ["In", "4a", 0.0023, 0.5023, 0.2208], ["O", "4a", 0.0457, 0.611, 0.4619], ["O", "4a", 0.1671, 0.163, 0.2254], ["O", "4a", 0.2045, 0.197, 0.6427]], "relaxed_in": "r²SCAN", "starting_structure": "a calculated one from the Materials Project"}, "values": {"host_band_gap_eV": 4.18, "stable_charges": [1, -1], "transition_levels": [{"charges": "+1/-1", "above_valence_band_eV": 2.35, "below_conduction_band_eV": 1.83}], "formation_energy_with_fermi_level_at_valence_band_top_eV": {"+1": -0.73, "0": 1.83, "-1": 3.97}, "formation_energy_with_fermi_level_in_mid_gap_eV": 1.36, "growth_for_these_energies": {"favours_the_defect": "most", "chemical_potentials_from_elements_at_0_K_eV": {"Sn": -1.5, "Bi": 0.0}, "in_equilibrium_with": ["the phases into which the crystal would decompose, in its place", "elemental Bi", "solid In₂O₃ from the Materials Project", "solid Bi₂Sn₂O₇ from OQMD"]}, "capture_of_a_carrier": {"charge_before": -1, "captures": "hole", "zero_phonon_line_eV": 2.14, "relaxation_energy_eV": 1.0, "mean_phonon_energy_meV": 45, "huang_rhys_factor": 22.2, "classical_barrier_to_nonradiative_capture_eV": 0.32, "emission_peak_if_radiative_eV": 1.14, "emission_width_at_300_K_eV": 0.6}}, "ground_state": {"method": "r²SCAN", "program": "our DFT code", "energy_above_hull_meV_per_atom": 29, "magnetic_order": "none"}, "notes_on_the_results": {"notes": ["Aligned by the mean electrostatic potential, HSE06's valence-band top lies 0.54 eV below r²SCAN's, and its conduction-band bottom 0.18 eV above r²SCAN's, whose gap is 3.45 eV with the supercell's settings. These values leave out spin–orbit coupling, which narrows the ground state's gap by 0.41 eV. Unless it is said below, a deep level stays put while those edges move, so its depth changes by that edge's shift.", "The formation energies and levels are from single points in our DFT code with r²SCAN, at the same k-point, on the structures that VASP relaxed: the perfect cell's and the defect's at charges of +1, 0 and −1. The elements' energies are our DFT code's too, as the chemical potentials are. The structures, the spins, the orbitals that decide which states count and the relaxation that follows a capture are VASP's. So are r²SCAN's own gap and band edges above, and the energy by which the perfect crystal traps a carrier, which therefore compares only roughly with the energies here.", "The level (+1/−1) takes more than one electron at once (negative U), and there the charge 0 lies 0.21 eV higher.", "At a charge of −1, it has 5 O at 2.20 to 2.70 Å, where Bi had 5 O at 2.19 to 2.53 Å. At a charge of +1, it has 6 O at 2.09 to 2.25 Å, where Bi had 5 O at 2.19 to 2.53 Å.", "These energies put the crystal 29 meV per atom above its competing phases of other formulas, which is within the functional's error, so it is taken as level with them, which narrows the chemical potentials' range or fixes them.", "At a charge of −1 the defect can capture a hole from the valence-band top, which frees 2.14 eV. The atoms then move, by 2.9 amu^½ Å in mass-weighted distance, and give 1.00 eV to phonons, so the emission peaks at 1.14 eV. Of that relaxation, 0.29 eV is the correction for the cell's size, mostly for the ions' polarisation beyond it. The motion and its forces are only those within the cell. By the forces that set off that motion, the phonons' mean energy is 45 meV, and so the Huang–Rhys factor is 22. That makes the band 0.50 eV wide at half its height in the cold, and 0.60 eV at 300 K. The two states' parabolas cross 0.32 eV up, which is the classical barrier to capture without light. Any error in HSE06's gap passes into these energies. This capture is at the level (0/−1), 2.14 eV above the valence-band top and 2.04 eV below the conduction-band bottom. That isn't among the levels above, since the state at a charge of 0 misses being stable by 0.21 eV where it comes nearest. In that state, with one unpaired electron and 40% of the atoms' spin on one Sn, it has 5 O at 2.11 to 2.40 Å, where Bi had 5 O at 2.19 to 2.53 Å. Stiff modes rule the phonons' mean energy, so the Huang–Rhys factor is a lower bound. The hole is taken from its band's edge, though by this method it first traps itself in this crystal, by 0.46 eV, which would lower the zero-phonon line by as much. In our tests in GaN, this method's emission peaks were 0.15 to 0.9 eV too low.", "O₂ is taken as no richer than at 1000 K and 1 bar, and all else is at 0 K. With the Fermi level less than 0.73 eV above the valence-band top, or less than 0.21 eV below the conduction-band bottom, its energy is below zero, so it would form until it had pushed the Fermi level back.", "The remaining notes are on the crystal's structure and ground state.", "Without spin–orbit coupling, a wide gap in r²SCAN of an oxide of Bi is typically within about 10% of the measured edge of absorption."]}, "run_times": {"this_property": ["Our DFT code, r²SCAN single point, 5 runs: from 16 s (20 atoms, 36 k-points) to 84 s (80 atoms, 1 k-point, spin-polarised) on 4 vCPUs, summing to 4.0 min.", "Our DFT code, HSE06 single point with band energies (20 atoms, 24 k-points, bands at 7 k-points): 2.0 min on 16 vCPUs (AMD EPYC).", "Our DFT code, r²SCAN single point with band energies (20 atoms, 64 k-points, bands at 4 k-points): 19 s on 4 vCPUs (AMD EPYC).", "Our DFT code, r²SCAN DFPT Γ-point phonons, permittivity and Born charges with their ground state (20 atoms, 36 k-points, further k-points of its own for the field's response): 62 s on 16 vCPUs (AMD EPYC).", "pydefect, finite-size charge corrections, 7 runs: 2 to 3 s each on 4 vCPUs (AMD EPYC), summing to 15 s.", "Its runs, timed or not, include those on the perfect crystal, and any on an element, but not those behind its hull of competing phases."]}}